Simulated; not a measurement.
{"formula": "CuMg14ZnO16", "space_group": "Pmmm", "property": "electric field gradients and quadrupole couplings", "method": {"name": "r²SCAN+U (U = 3 eV on Cu)", "program": "dft", "known_error": "In our tests on 74 crystals, none a known magnet or with a U, 83 quadrupole couplings lay typically 10% from the measured ones, but small ones can be far off, and in four salts with nearly degenerate d orbitals Fe's Mössbauer splittings were mostly 1.6 to 3 times too large."}, "notes": ["The gradients are for atoms at rest. Vzz is the tensor's principal value of largest size. A coupling is the size of eQVzz/h, for the isotope's tabulated quadrupole moment Q (Stone, IAEA, INDC(NDS)-0833, 2021). A site's number counts its element's sites in the structure's order.", "The gradients are those of the magnetic state, whose order, uneven filling of the orbitals or slight distortion can give a site a gradient or an asymmetry that the structure's symmetry forbids. Where it makes a site's atoms differ, the largest is given. An NQR line leaves out the hyperfine field of that order, which would split it.", "The remaining notes are on the crystal's structure and ground state.", "In our tests on ten oxides and oxychlorides of divalent Cu, the gap in r²SCAN with a U missed measured ones by 0.4 eV on average, and was from 1.0 too narrow to 0.4 too wide.", "r²SCAN+U can choose the wrong magnetic order, or give one to a crystal that really has none.", "With a U, an order of the d orbitals can distort a crystal far more than it really does."], "caution": "Some of these results are doubtful; see the notes after them.", "structure": {"cell": {"a": 4.206, "b": 8.353, "c": 8.501}, "sites": [["Cu", "1a", 0, 0, 0], ["Mg", "1c", 0, 0, 0.5], ["Mg", "1e", 0, 0.5, 0], ["Mg", "2o", 0.5, 0.2475, 0], ["Mg", "2p", 0.5, 0.25, 0.5], ["Mg", "2s", 0.5, 0, 0.2511], ["Mg", "2t", 0.5, 0.5, 0.2497], ["Mg", "4u", 0, 0.2479, 0.2511], ["Zn", "1g", 0, 0.5, 0.5], ["O", "1b", 0.5, 0, 0], ["O", "1d", 0.5, 0, 0.5], ["O", "1f", 0.5, 0.5, 0], ["O", "1h", 0.5, 0.5, 0.5], ["O", "2m", 0, 0.2435, 0], ["O", "2n", 0, 0.2503, 0.5], ["O", "2q", 0, 0, 0.2604], ["O", "2r", 0, 0.5, 0.2434], ["O", "4v", 0.5, 0.2502, 0.2495]], "relaxed_in": "r²SCAN+U (U = 3 eV on Cu)", "starting_structure": "a calculated one from the Alexandria database"}, "values": {"sites": {"Cu": {"Vzz_1e21_V_per_m2": 22.2, "asymmetry": 0.94, "Vzz_axis": "along b (towards a neighbouring O)", "isotope": "63Cu", "quadrupole_coupling_size_MHz": 118, "highest_NQR_line_MHz": 67.0}, "Mg1": {"Vzz_1e21_V_per_m2": -0.94, "asymmetry": 0.19, "isotope": "25Mg", "quadrupole_coupling_size_MHz": 4.52, "highest_NQR_line_MHz": 1.34}, "Mg2": {"Vzz_1e21_V_per_m2": 1.11, "asymmetry": 0.51, "isotope": "25Mg", "quadrupole_coupling_size_MHz": 5.35, "highest_NQR_line_MHz": 1.53}, "Mg3": {"Vzz_1e21_V_per_m2": -0.31, "asymmetry": 0.18, "isotope": "25Mg", "quadrupole_coupling_size_MHz": 1.47, "highest_NQR_line_MHz": 0.438}, "Mg4": {"Vzz_1e21_V_per_m2": 0.38, "asymmetry": 0.86, "isotope": "25Mg", "quadrupole_coupling_size_MHz": 1.83, "highest_NQR_line_MHz": 0.495}, "Mg5": {"Vzz_1e21_V_per_m2": 0.39, "asymmetry": 0.39, "isotope": "25Mg", "quadrupole_coupling_size_MHz": 1.88, "highest_NQR_line_MHz": 0.548}, "Mg6": {"Vzz_1e21_V_per_m2": 0.42, "asymmetry": 0.95, "isotope": "25Mg", "quadrupole_coupling_size_MHz": 2.02, "highest_NQR_line_MHz": 0.538}, "Mg7": {"Vzz_1e21_V_per_m2": 0.48, "asymmetry": 0.65, "isotope": "25Mg", "quadrupole_coupling_size_MHz": 2.31, "highest_NQR_line_MHz": 0.648}, "Zn": {"Vzz_1e21_V_per_m2": 2.71, "asymmetry": 0.66, "isotope": "67Zn", "quadrupole_coupling_size_MHz": 8.0, "highest_NQR_line_MHz": 2.24}, "O1": {"Vzz_1e21_V_per_m2": 5.94, "asymmetry": 0.13, "isotope": "17O", "quadrupole_coupling_size_MHz": 3.68, "highest_NQR_line_MHz": 1.1}, "O2": {"Vzz_1e21_V_per_m2": 0.37, "asymmetry": 0.99, "isotope": "17O", "quadrupole_coupling_size_MHz": 0.23, "highest_NQR_line_MHz": 0.061}, "O3": {"Vzz_1e21_V_per_m2": -0.45, "asymmetry": 0.04, "isotope": "17O", "quadrupole_coupling_size_MHz": 0.276, "highest_NQR_line_MHz": 0.083}, "O4": {"Vzz_1e21_V_per_m2": 3.7, "asymmetry": 0.17, "isotope": "17O", "quadrupole_coupling_size_MHz": 2.29, "highest_NQR_line_MHz": 0.684}, "O5": {"Vzz_1e21_V_per_m2": 4.42, "asymmetry": 0.02, "isotope": "17O", "quadrupole_coupling_size_MHz": 2.74, "highest_NQR_line_MHz": 0.821}, "O6": {"Vzz_1e21_V_per_m2": 1.8, "asymmetry": 0.0, "isotope": "17O", "quadrupole_coupling_size_MHz": 1.11, "highest_NQR_line_MHz": 0.334}, "O7": {"Vzz_1e21_V_per_m2": 0.75, "asymmetry": 0.3, "isotope": "17O", "quadrupole_coupling_size_MHz": 0.462, "highest_NQR_line_MHz": 0.136}, "O8": {"Vzz_1e21_V_per_m2": 1.65, "asymmetry": 0.14, "isotope": "17O", "quadrupole_coupling_size_MHz": 1.02, "highest_NQR_line_MHz": 0.305}, "O9": {"Vzz_1e21_V_per_m2": 0.29, "asymmetry": 0.84, "isotope": "17O", "quadrupole_coupling_size_MHz": 0.181, "highest_NQR_line_MHz": 0.049}}}, "ground_state": {"method": "r²SCAN+U", "program": "dft", "energy_above_hull_meV_per_atom": 18, "magnetic_order": "antiferromagnetic"}, "notes_on_the_results": {"notes": ["By Löwdin's projections, Cu's d orbitals hold 9.31 electrons, and dxy + dx²−y² − (dxz + dyz)/2 − dz² is +0.58, with z along the axis of Vzz. These counts move charge from anions to cations, so they compare only between sites with like neighbours, and to about 0.03 electron. A positive imbalance makes Vzz more positive, but uneven p orbitals, which aren't counted, often outweigh it.", "Where the asymmetry is near 1, Vzz's sign and axis say little.", "The remaining notes are on the crystal's structure and ground state.", "The crystal's relaxation began in space group P4/mmm with 32 atoms in the primitive cell, and didn't keep that symmetry.", "The electrons with a U may settle in several states, and this is the lowest that a search found in this cell."]}, "run_times": {"this_property": ["r²SCAN+U single point with electric field gradients (64 atoms, 96 k-points, spin-polarised): 82 s on 16 vCPUs (AMD EPYC).", "r²SCAN+U single point (64 atoms, 96 k-points, spin-polarised): 2.2 min on 16 vCPUs (AMD EPYC).", "Together these used 57 vCPU-minutes."]}}